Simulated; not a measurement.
{"material": "amorphous Ta₀.₈La₀.₂O₂.₃ on 4H-SiC", "family": "amorphous insulators on GaN and silicon carbide", "design": {"channel": "4H-SiC", "host": "Ta", "guest": "La", "share": 0.2, "nitrogen": 0}, "what": "one periodic stack of amorphous Ta₀.₈La₀.₂O₂.₃ and 4H-SiC(0001), with two interfaces", "formula": "La6Ta24C120H24O81Si120", "method": "Quenched from the melt with the learned potential PET-MAD, and partly relaxed in r²SCAN with the channel's inner planes held. The barriers use this stack's line-up, HSE06 edges for the channel, and dielectric-dependent PBE0 edges for the vibrating glass. The channel is two mirrored halves, whose backs are capped with hydrogen and face each other across a gap.", "check_against_measurements": {"summary": "Barriers for holes were compared with 18 photoemission values from three groups, mostly of simple oxides on GaN. A change of insulator within one group's values was 0.63 eV off, against 1.03 eV for predicting no change, but among the metal oxides alone it was hardly better than predicting no change. Barriers for electrons failed the same check (1.6 eV off, no better than no change), and oxynitrides, the interface's own dipole and the other properties are unchecked.", "properties": {"barrier for holes": {"bar": "missed, with an error in a change of 0.63 eV, where 0.5 was allowed and predicting no change gives 1.03", "least_change_taken_as_resolved": "0.65 eV"}}, "failed": {"barrier for electrons": "an error in a change of 1.63 eV, against a bar of 0.50 and 1.60 for predicting no change"}}, "known_limit": "Against 12 measured cases on GaN and SiC, ten of this method's conduction edges were within about 0.8 eV, as often high as low. MgO's was about 3 eV too low, and that of an oxide of Al and Ti 1.5 eV too high. So a change in the barrier for electrons between insulators was no better than predicting none.", "caveats": ["By our own rule, a cell is partly crystallised if its cations' strongest Bragg peak is over half a perfect crystal's. Glassy ones have 0.15 to 0.4 of it, and some lie between.", "The hybrid's gaps of these glasses can miss those of real films by about 2 eV either way. Silica's is 9.9 eV against a measured 8.9 (Afanas'ev and Stesmans, 2000), and MgO's barriers on GaN are 2.3 eV for holes and 0.1 for electrons, against a measured 1.2 and 2.8 (Supardan and colleagues, 2019)."], "quench_ps": 13.8, "partly_crystallised": false, "strongest_bragg_peak_of_the_cations": 0.3, "barriers_ev": {"electrons": 0.464, "holes": 2.088}, "r2scan_gap_at_one_k_point_ev": 2.3, "largest_force_left_ev_angstrom": 0.063, "structure_from_learned_potential": {"lattice_angstrom": [[9.228, 5.328, 0.0], [-9.228, 5.328, 0.0], [0.0, 0.0, 46.044]], "sites_fractional": [["Si", 0.9977, 0.4979, 0.594], ["Si", 0.1713, 0.8348, 0.5971], ["Si", 0.0023, 0.0036, 0.5948], ["Si", 0.1679, 0.3345, 0.5947], ["Si", 0.3338, 0.6679, 0.5955], ["Si", 0.332, 0.1673, 0.5951], ["Si", 0.5057, 0.5052, 0.5956], ["Si", 0.6685, 0.8332, 0.5939], ["Si", 0.4986, 0.9987, 0.5955], ["Si", 0.6675, 0.3337, 0.5957], ["Si", 0.8359, 0.6666, 0.5958], ["Si", 0.8352, 0.1663, 0.5936], ["C", 0.166, 0.6665, 0.5822], ["C", 0.3339, 0.0004, 0.5817], ["C", 0.1668, 0.1683, 0.581], ["C", 0.3354, 0.5015, 0.5824], ["C", 0.5005, 0.8338, 0.5814], ["C", 0.5017, 0.335, 0.5824], ["C", 0.6707, 0.6681, 0.5808], ["C", 0.8351, 0.0002, 0.581], ["C", 0.6666, 0.1662, 0.5824], ["C", 0.8322, 0.4989, 0.5812], ["C", 0.0041, 0.8362, 0.583], ["C", 0.0014, 0.3337, 0.5807], ["Si", 0.1666, 0.667, 0.5408], ["Si", 0.333, 0.9996, 0.5408], ["Si", 0.1665, 0.1667, 0.5403], ["Si", 0.3338, 0.5004, 0.5409], ["Si", 0.4998, 0.8333, 0.5405], ["Si", 0.5006, 0.3339, 0.5409], ["Si", 0.6674, 0.6666, 0.5404], ["Si", 0.8338, 0.9998, 0.5401], ["Si", 0.6662, 0.1665, 0.5407], ["Si", 0.8326, 0.4997, 0.5404], ["Si", 0.0011, 0.834, 0.5412], ["Si", 0.0004, 0.3335, 0.5401], ["C", 0.1667, 0.5, 0.5269], ["C", 0.3333, 0.8333, 0.5269], ["C", 0.1667, 1.0, 0.5269], ["C", 0.3333, 0.3333, 0.5269], ["C", 0.5, 0.6667, 0.5269], ["C", 0.5, 0.1667, 0.5269], ["C", 0.6667, 0.5, 0.5269], ["C", 0.8333, 0.8333, 0.5269], ["C", 0.6667, 1.0, 0.5269], ["C", 0.8333, 0.3333, 0.5269], ["C", 0.0, 0.6667, 0.5269], ["C", 0.0, 0.1667, 0.5269], ["Si", 0.1667, 0.5, 0.4858], ["Si", 0.3333, 0.8333, 0.4858], ["Si", 0.1667, 1.0, 0.4858], ["Si", 0.3333, 0.3333, 0.4858], ["Si", 0.5, 0.6667, 0.4858], ["Si", 0.5, 0.1667, 0.4858], ["Si", 0.6667, 0.5, 0.4858], ["Si", 0.8333, 0.8333, 0.4858], ["Si", 0.6667, 1.0, 0.4858], ["Si", 0.8333, 0.3333, 0.4858], ["Si", 0.0, 0.6667, 0.4858], ["Si", 0.0, 0.1667, 0.4858], ["C", 0.1667, 0.6667, 0.4721], ["C", 0.3333, 0.0, 0.4721], ["C", 0.1667, 0.1667, 0.4721], ["C", 0.3333, 0.5, 0.4721], ["C", 0.5, 0.8333, 0.4721], ["C", 0.5, 0.3333, 0.4721], ["C", 0.6667, 0.6667, 0.4721], ["C", 0.8333, 0.0, 0.4721], ["C", 0.6667, 0.1667, 0.4721], ["C", 0.8333, 0.5, 0.4721], ["C", 0.0, 0.8333, 0.4721], ["C", 0.0, 0.3333, 0.4721], ["Si", 0.1667, 0.6667, 0.4311], ["Si", 0.3333, 0.0, 0.4311], ["Si", 0.1667, 0.1667, 0.4311], ["Si", 0.3333, 0.5, 0.4311], ["Si", 0.5, 0.8333, 0.4311], ["Si", 0.5, 0.3333, 0.4311], ["Si", 0.6667, 0.6667, 0.4311], ["Si", 0.8333, 0.0, 0.4311], ["Si", 0.6667, 0.1667, 0.4311], ["Si", 0.8333, 0.5, 0.4311], ["Si", 0.0, 0.8333, 0.4311], ["Si", 0.0, 0.3333, 0.4311], ["C", 1.0, 0.5, 0.4176], ["C", 0.1667, 0.8333, 0.4176], ["C", 0.0, 0.0, 0.4176], ["C", 0.1667, 0.3333, 0.4176], ["C", 0.3333, 0.6667, 0.4176], ["C", 0.3333, 0.1667, 0.4176], ["C", 0.5, 0.5, 0.4176], ["C", 0.6667, 0.8333, 0.4176], ["C", 0.5, 1.0, 0.4176], ["C", 0.6667, 0.3333, 0.4176], ["C", 0.8333, 0.6667, 0.4176], ["C", 0.8333, 0.1667, 0.4176], ["Si", 1.0, 0.5, 0.3764], ["Si", 0.1667, 0.8333, 0.3764], ["Si", 0.0, 0.0, 0.3764], ["Si", 0.1667, 0.3333, 0.3764], ["Si", 0.3333, 0.6667, 0.3764], ["Si", 0.3333, 0.1667, 0.3764], ["Si", 0.5, 0.5, 0.3764], ["Si", 0.6667, 0.8333, 0.3764], ["Si", 0.5, 1.0, 0.3764], ["Si", 0.6667, 0.3333, 0.3764], ["Si", 0.8333, 0.6667, 0.3764], ["Si", 0.8333, 0.1667, 0.3764], ["C", 0.1667, 0.6667, 0.3627], ["C", 0.3333, 0.0, 0.3627], ["C", 0.1667, 0.1667, 0.3627], ["C", 0.3333, 0.5, 0.3627], ["C", 0.5, 0.8333, 0.3627], ["C", 0.5, 0.3333, 0.3627], ["C", 0.6667, 0.6667, 0.3627], ["C", 0.8333, 0.0, 0.3627], ["C", 0.6667, 0.1667, 0.3627], ["C", 0.8333, 0.5, 0.3627], ["C", 0.0, 0.8333, 0.3627], ["C", 0.0, 0.3333, 0.3627], ["H", 0.1667, 0.6667, 0.3395], ["H", 0.3333, 0.0, 0.3395], ["H", 0.1667, 0.1667, 0.3395], ["H", 0.3333, 0.5, 0.3395], ["H", 0.5, 0.8333, 0.3395], ["H", 0.5, 0.3333, 0.3395], ["H", 0.6667, 0.6667, 0.3395], ["H", 0.8333, 0.0, 0.3395], ["H", 0.6667, 0.1667, 0.3395], ["H", 0.8333, 0.5, 0.3395], ["H", 0.0, 0.8333, 0.3395], ["H", 0.0, 0.3333, 0.3395], ["Si", 0.999, 0.5066, 0.9998], ["Si", 0.1648, 0.8367, 0.002], ["Si", 0.9924, 0.0091, 0.9959], ["Si", 0.1691, 0.3375, 0.9997], ["Si", 0.3291, 0.6692, 0.0005], ["Si", 0.3405, 0.1621, 0.9959], ["Si", 0.4968, 0.5038, 0.9996], ["Si", 0.6641, 0.8353, 0.0016], ["Si", 0.5001, 0.0004, 0.0032], ["Si", 0.6677, 0.3376, 0.0002], ["Si", 0.8284, 0.6712, 0.0001], ["Si", 0.831, 0.1709, 0.0013], ["C", 0.1643, 0.6688, 0.0144], ["C", 0.3323, 0.0006, 0.0148], ["C", 0.169, 0.1672, 0.0102], ["C", 0.3323, 0.5037, 0.014], ["C", 0.4968, 0.8314, 0.0147], ["C", 0.4984, 0.3354, 0.0119], ["C", 0.6631, 0.6676, 0.0143], ["C", 0.8304, 0.0035, 0.0141], ["C", 0.6661, 0.1718, 0.0148], ["C", 0.833, 0.5052, 0.0137], ["C", 0.9961, 0.84, 0.0119], ["C", 0.0012, 0.3386, 0.0129], ["Si", 0.1663, 0.6666, 0.0551], ["Si", 0.3329, 0.0007, 0.0551], ["Si", 0.1673, 0.1661, 0.053], ["Si", 0.3333, 0.5007, 0.0547], ["Si", 0.4992, 0.8323, 0.0553], ["Si", 0.4991, 0.3332, 0.0538], ["Si", 0.6659, 0.6664, 0.0549], ["Si", 0.8335, 0.0006, 0.0547], ["Si", 0.6668, 0.168, 0.0552], ["Si", 0.8334, 0.501, 0.0547], ["Si", 0.999, 0.8353, 0.0539], ["Si", 0.0006, 0.3346, 0.0544], ["C", 0.1667, 0.5, 0.0682], ["C", 0.3333, 0.8333, 0.0682], ["C", 0.1667, 1.0, 0.0682], ["C", 0.3333, 0.3333, 0.0682], ["C", 0.5, 0.6667, 0.0682], ["C", 0.5, 0.1667, 0.0682], ["C", 0.6667, 0.5, 0.0682], ["C", 0.8333, 0.8333, 0.0682], ["C", 0.6667, 1.0, 0.0682], ["C", 0.8333, 0.3333, 0.0682], ["C", 0.0, 0.6667, 0.0682], ["C", 0.0, 0.1667, 0.0682], ["Si", 0.1667, 0.5, 0.1094], ["Si", 0.3333, 0.8333, 0.1094], ["Si", 0.1667, 1.0, 0.1094], ["Si", 0.3333, 0.3333, 0.1094], ["Si", 0.5, 0.6667, 0.1094], ["Si", 0.5, 0.1667, 0.1094], ["Si", 0.6667, 0.5, 0.1094], ["Si", 0.8333, 0.8333, 0.1094], ["Si", 0.6667, 1.0, 0.1094], ["Si", 0.8333, 0.3333, 0.1094], ["Si", 0.0, 0.6667, 0.1094], ["Si", 0.0, 0.1667, 0.1094], ["C", 0.1667, 0.6667, 0.1231], ["C", 0.3333, 0.0, 0.1231], ["C", 0.1667, 0.1667, 0.1231], ["C", 0.3333, 0.5, 0.1231], ["C", 0.5, 0.8333, 0.1231], ["C", 0.5, 0.3333, 0.1231], ["C", 0.6667, 0.6667, 0.1231], ["C", 0.8333, 0.0, 0.1231], ["C", 0.6667, 0.1667, 0.1231], ["C", 0.8333, 0.5, 0.1231], ["C", 0.0, 0.8333, 0.1231], ["C", 0.0, 0.3333, 0.1231], ["Si", 0.1667, 0.6667, 0.1641], ["Si", 0.3333, 0.0, 0.1641], ["Si", 0.1667, 0.1667, 0.1641], ["Si", 0.3333, 0.5, 0.1641], ["Si", 0.5, 0.8333, 0.1641], ["Si", 0.5, 0.3333, 0.1641], ["Si", 0.6667, 0.6667, 0.1641], ["Si", 0.8333, 0.0, 0.1641], ["Si", 0.6667, 0.1667, 0.1641], ["Si", 0.8333, 0.5, 0.1641], ["Si", 0.0, 0.8333, 0.1641], ["Si", 0.0, 0.3333, 0.1641], ["C", 1.0, 0.5, 0.1776], ["C", 0.1667, 0.8333, 0.1776], ["C", 0.0, 0.0, 0.1776], ["C", 0.1667, 0.3333, 0.1776], ["C", 0.3333, 0.6667, 0.1776], ["C", 0.3333, 0.1667, 0.1776], ["C", 0.5, 0.5, 0.1776], ["C", 0.6667, 0.8333, 0.1776], ["C", 0.5, 1.0, 0.1776], ["C", 0.6667, 0.3333, 0.1776], ["C", 0.8333, 0.6667, 0.1776], ["C", 0.8333, 0.1667, 0.1776], ["Si", 1.0, 0.5, 0.2187], ["Si", 0.1667, 0.8333, 0.2187], ["Si", 0.0, 0.0, 0.2187], ["Si", 0.1667, 0.3333, 0.2187], ["Si", 0.3333, 0.6667, 0.2187], ["Si", 0.3333, 0.1667, 0.2187], ["Si", 0.5, 0.5, 0.2187], ["Si", 0.6667, 0.8333, 0.2187], ["Si", 0.5, 1.0, 0.2187], ["Si", 0.6667, 0.3333, 0.2187], ["Si", 0.8333, 0.6667, 0.2187], ["Si", 0.8333, 0.1667, 0.2187], ["C", 0.1667, 0.6667, 0.2324], ["C", 0.3333, 0.0, 0.2324], ["C", 0.1667, 0.1667, 0.2324], ["C", 0.3333, 0.5, 0.2324], ["C", 0.5, 0.8333, 0.2324], ["C", 0.5, 0.3333, 0.2324], ["C", 0.6667, 0.6667, 0.2324], ["C", 0.8333, 0.0, 0.2324], ["C", 0.6667, 0.1667, 0.2324], ["C", 0.8333, 0.5, 0.2324], ["C", 0.0, 0.8333, 0.2324], ["C", 0.0, 0.3333, 0.2324], ["H", 0.1667, 0.6667, 0.2557], ["H", 0.3333, 0.0, 0.2557], ["H", 0.1667, 0.1667, 0.2557], ["H", 0.3333, 0.5, 0.2557], ["H", 0.5, 0.8333, 0.2557], ["H", 0.5, 0.3333, 0.2557], ["H", 0.6667, 0.6667, 0.2557], ["H", 0.8333, 0.0, 0.2557], ["H", 0.6667, 0.1667, 0.2557], ["H", 0.8333, 0.5, 0.2557], ["H", 0.0, 0.8333, 0.2557], ["H", 0.0, 0.3333, 0.2557], ["O", 0.4892, 0.5211, 0.9636], ["O", 0.7125, 0.5697, 0.915], ["O", 0.3216, 0.0768, 0.8581], ["La", 0.5761, 0.021, 0.7706], ["Ta", 0.2507, 0.9168, 0.7184], ["Ta", 0.36, 0.8377, 0.6587], ["O", 0.2841, 0.2099, 0.7734], ["O", 0.3073, 0.3062, 0.8322], ["Ta", 0.9267, 0.1451, 0.8198], ["Ta", 0.7705, 0.7954, 0.8313], ["Ta", 0.5776, 0.6851, 0.6592], ["O", 0.3905, 0.0226, 0.7446], ["O", 0.8457, 0.6634, 0.6306], ["O", 0.9032, 0.0422, 0.6852], ["O", 0.2177, 0.7868, 0.8474], ["O", 0.1948, 0.7571, 0.6882], ["O", 0.3101, 0.662, 0.9641], ["O", 0.3385, 0.6826, 0.6309], ["O", 0.9445, 0.9943, 0.7974], ["Ta", 0.5271, 0.6431, 0.7671], ["Ta", 0.8393, 0.0777, 0.9329], ["O", 0.5212, 0.4519, 0.7927], ["O", 0.8058, 0.6646, 0.9643], ["La", 0.9849, 0.6776, 0.7824], ["La", 0.4332, 0.2127, 0.6713], ["Ta", 0.9988, 0.1774, 0.6541], ["O", 0.8484, 0.1655, 0.6293], ["O", 0.5226, 0.5264, 0.6307], ["O", 0.6433, 0.5948, 0.7423], ["O", 0.2645, 0.5376, 0.8575], ["O", 0.6856, 0.3593, 0.6914], ["O", 0.4965, 0.6507, 0.918], ["Ta", 0.609, 0.3464, 0.8052], ["Ta", 0.8356, 0.3987, 0.66], ["Ta", 0.4811, 0.0695, 0.9331], ["O", 0.1518, 0.3212, 0.6304], ["O", 0.147, 0.2707, 0.6896], ["O", 0.4895, 0.1347, 0.8073], ["Ta", 0.3069, 0.4178, 0.7102], ["O", 0.7921, 0.8856, 0.9155], ["La", 0.4155, 0.3101, 0.8772], ["O", 0.9647, 0.0265, 0.9615], ["O", 0.4932, 0.793, 0.6761], ["O", 0.0243, 0.13, 0.7429], ["O", 0.414, 0.8576, 0.8114], ["O", 0.807, 0.3862, 0.9083], ["O", 0.2661, 0.3741, 0.9059], ["O", 0.1861, 0.8343, 0.633], ["O", 0.6737, 0.758, 0.7953], ["O", 0.9074, 0.2846, 0.6774], ["O", 0.8166, 0.9797, 0.8457], ["Ta", 0.1002, 0.0491, 0.7704], ["O", 0.7396, 0.0895, 0.7313], ["O", 0.1599, 0.7178, 0.7421], ["O", 0.6306, 0.3087, 0.76], ["O", 0.9828, 0.3737, 0.7307], ["O", 0.8322, 0.1788, 0.9662], ["O", 0.9958, 0.5285, 0.9638], ["O", 0.6706, 0.828, 0.6292], ["Ta", 0.8206, 0.4952, 0.938], ["O", 0.3257, 0.8891, 0.9182], ["O", 0.6558, 0.062, 0.9218], ["O", 0.1909, 0.0207, 0.6951], ["O", 0.2257, 0.5436, 0.707], ["O", 0.5061, 0.2179, 0.9095], ["Ta", 0.9184, 0.1789, 0.7172], ["O", 0.0792, 0.9022, 0.7457], ["O", 0.167, 0.8267, 0.9667], ["O", 0.3221, 0.1675, 0.6297], ["Ta", 0.0648, 0.5672, 0.7153], ["O", 0.9991, 0.4808, 0.8681], ["O", 0.1893, 0.3621, 0.9644], ["O", 0.0016, 0.0206, 0.6316], ["O", 0.6855, 0.3489, 0.9646], ["O", 0.6089, 0.3656, 0.8459], ["Ta", 0.1758, 0.718, 0.9355], ["O", 0.0316, 0.2535, 0.8528], ["O", 0.7311, 0.7149, 0.6808], ["O", 0.9468, 0.5682, 0.6816], ["O", 0.1712, 0.947, 0.8002], ["O", 0.3781, 0.5842, 0.8013], ["O", 0.0032, 0.6706, 0.9176], ["O", 0.1862, 0.554, 0.9171], ["O", 0.4489, 0.343, 0.7162], ["Ta", 0.6782, 0.7129, 0.9348], ["O", 0.5103, 0.9952, 0.9689], ["O", 0.431, 0.5172, 0.681], ["O", 0.6626, 0.6578, 0.8574], ["O", 0.6742, 0.3296, 0.6323], ["La", 0.9763, 0.8212, 0.6665], ["O", 0.9158, 0.7487, 0.8294], ["O", 0.8053, 0.4722, 0.8055], ["Ta", 0.3201, 0.5021, 0.9372], ["Ta", 0.6618, 0.4327, 0.7296], ["O", 0.3427, 0.4707, 0.7517], ["O", 0.6645, 0.8286, 0.9661], ["Ta", 0.2726, 0.664, 0.8269], ["O", 0.3725, 0.1417, 0.9619], ["O", 0.9737, 0.4749, 0.6294], ["O", 0.782, 0.1642, 0.8047], ["O", 0.4851, 0.9886, 0.6313], ["O", 0.9684, 0.2275, 0.9098], ["O", 0.0915, 0.2794, 0.7951], ["O", 0.1169, 0.585, 0.8033], ["La", 0.8297, 0.5517, 0.8659], ["Ta", 0.3157, 0.9727, 0.8268], ["O", 0.5136, 0.7878, 0.7509], ["Ta", 0.0982, 0.3989, 0.8815], ["Ta", 0.2965, 0.3696, 0.797], ["O", 0.4158, 0.9957, 0.6869], ["O", 0.8722, 0.5488, 0.7352]]}, "structure_after_r2scan": {"lattice_angstrom": [[9.228, 5.328, 0.0], [-9.228, 5.328, 0.0], [0.0, 0.0, 46.044]], "sites_fractional": [["Si", 0.9969, 0.4971, 0.5939], ["Si", 0.1704, 0.8324, 0.5968], ["Si", 0.002, 0.0017, 0.5946], ["Si", 0.1673, 0.3329, 0.5938], ["Si", 0.3315, 0.6632, 0.594], ["Si", 0.3318, 0.1662, 0.5952], ["Si", 0.5043, 0.5031, 0.5951], ["Si", 0.6673, 0.8314, 0.5943], ["Si", 0.4961, 0.9949, 0.5962], ["Si", 0.6666, 0.3317, 0.5955], ["Si", 0.8333, 0.6657, 0.5952], ["Si", 0.8354, 0.1677, 0.5954], ["C", 0.1647, 0.6646, 0.5817], ["C", 0.3336, 0.9992, 0.5819], ["C", 0.1666, 0.1665, 0.5808], ["C", 0.3345, 0.4986, 0.5815], ["C", 0.4996, 0.8319, 0.5815], ["C", 0.5012, 0.3335, 0.5823], ["C", 0.6688, 0.6673, 0.5805], ["C", 0.8342, 0.0008, 0.582], ["C", 0.6656, 0.1634, 0.583], ["C", 0.8312, 0.498, 0.5813], ["C", 0.0032, 0.8344, 0.5828], ["C", 0.0001, 0.3326, 0.5808], ["Si", 0.166, 0.6665, 0.5406], ["Si", 0.3331, 0.9995, 0.5409], ["Si", 0.1665, 0.1664, 0.5402], ["Si", 0.3336, 0.4997, 0.5404], ["Si", 0.4998, 0.8332, 0.5406], ["Si", 0.5006, 0.3336, 0.5409], ["Si", 0.667, 0.6666, 0.5403], ["Si", 0.8335, 0.0003, 0.5406], ["Si", 0.6662, 0.1657, 0.541], ["Si", 0.8324, 0.4995, 0.5405], ["Si", 0.0011, 0.8338, 0.5411], ["Si", 0.9998, 0.333, 0.5402], ["C", 0.1667, 0.5, 0.5269], ["C", 0.3333, 0.8333, 0.5269], ["C", 0.1667, 1.0, 0.5269], ["C", 0.3333, 0.3333, 0.5269], ["C", 0.5, 0.6667, 0.5269], ["C", 0.5, 0.1667, 0.5269], ["C", 0.6667, 0.5, 0.5269], ["C", 0.8333, 0.8333, 0.5269], ["C", 0.6667, 1.0, 0.5269], ["C", 0.8333, 0.3333, 0.5269], ["C", 0.0, 0.6667, 0.5269], ["C", 0.0, 0.1667, 0.5269], ["Si", 0.1667, 0.5, 0.4858], ["Si", 0.3333, 0.8333, 0.4858], ["Si", 0.1667, 1.0, 0.4858], ["Si", 0.3333, 0.3333, 0.4858], ["Si", 0.5, 0.6667, 0.4858], ["Si", 0.5, 0.1667, 0.4858], ["Si", 0.6667, 0.5, 0.4858], ["Si", 0.8333, 0.8333, 0.4858], ["Si", 0.6667, 1.0, 0.4858], ["Si", 0.8333, 0.3333, 0.4858], ["Si", 0.0, 0.6667, 0.4858], ["Si", 0.0, 0.1667, 0.4858], ["C", 0.1667, 0.6667, 0.4721], ["C", 0.3333, 0.0, 0.4721], ["C", 0.1667, 0.1667, 0.4721], ["C", 0.3333, 0.5, 0.4721], ["C", 0.5, 0.8333, 0.4721], ["C", 0.5, 0.3333, 0.4721], ["C", 0.6667, 0.6667, 0.4721], ["C", 0.8333, 0.0, 0.4721], ["C", 0.6667, 0.1667, 0.4721], ["C", 0.8333, 0.5, 0.4721], ["C", 0.0, 0.8333, 0.4721], ["C", 0.0, 0.3333, 0.4721], ["Si", 0.1667, 0.6667, 0.4311], ["Si", 0.3333, 0.0, 0.4311], ["Si", 0.1667, 0.1667, 0.4311], ["Si", 0.3333, 0.5, 0.4311], ["Si", 0.5, 0.8333, 0.4311], ["Si", 0.5, 0.3333, 0.4311], ["Si", 0.6667, 0.6667, 0.4311], ["Si", 0.8333, 0.0, 0.4311], ["Si", 0.6667, 0.1667, 0.4311], ["Si", 0.8333, 0.5, 0.4311], ["Si", 0.0, 0.8333, 0.4311], ["Si", 0.0, 0.3333, 0.4311], ["C", 1.0, 0.5, 0.4176], ["C", 0.1667, 0.8333, 0.4176], ["C", 0.0, 0.0, 0.4176], ["C", 0.1667, 0.3333, 0.4176], ["C", 0.3333, 0.6667, 0.4176], ["C", 0.3333, 0.1667, 0.4176], ["C", 0.5, 0.5, 0.4176], ["C", 0.6667, 0.8333, 0.4176], ["C", 0.5, 1.0, 0.4176], ["C", 0.6667, 0.3333, 0.4176], ["C", 0.8333, 0.6667, 0.4176], ["C", 0.8333, 0.1667, 0.4176], ["Si", 1.0, 0.5, 0.3764], ["Si", 0.1667, 0.8333, 0.3764], ["Si", 0.0, 0.0, 0.3764], ["Si", 0.1667, 0.3333, 0.3764], ["Si", 0.3333, 0.6667, 0.3764], ["Si", 0.3333, 0.1667, 0.3764], ["Si", 0.5, 0.5, 0.3764], ["Si", 0.6667, 0.8333, 0.3764], ["Si", 0.5, 1.0, 0.3764], ["Si", 0.6667, 0.3333, 0.3764], ["Si", 0.8333, 0.6667, 0.3764], ["Si", 0.8333, 0.1667, 0.3764], ["C", 0.1667, 0.6667, 0.3627], ["C", 0.3333, 0.0, 0.3627], ["C", 0.1667, 0.1667, 0.3627], ["C", 0.3333, 0.5, 0.3627], ["C", 0.5, 0.8333, 0.3627], ["C", 0.5, 0.3333, 0.3627], ["C", 0.6667, 0.6667, 0.3627], ["C", 0.8333, 0.0, 0.3627], ["C", 0.6667, 0.1667, 0.3627], ["C", 0.8333, 0.5, 0.3627], ["C", 0.0, 0.8333, 0.3627], ["C", 0.0, 0.3333, 0.3627], ["H", 0.1667, 0.6667, 0.3395], ["H", 0.3333, 0.0, 0.3395], ["H", 0.1667, 0.1667, 0.3395], ["H", 0.3333, 0.5, 0.3395], ["H", 0.5, 0.8333, 0.3395], ["H", 0.5, 0.3333, 0.3395], ["H", 0.6667, 0.6667, 0.3395], ["H", 0.8333, 0.0, 0.3395], ["H", 0.6667, 0.1667, 0.3395], ["H", 0.8333, 0.5, 0.3395], ["H", 0.0, 0.8333, 0.3395], ["H", 0.0, 0.3333, 0.3395], ["Si", 1.0, 0.5036, 0.0003], ["Si", 0.1659, 0.8337, 0.0015], ["Si", 0.9938, 0.0058, 0.9965], ["Si", 0.1698, 0.3344, 0.9998], ["Si", 0.3297, 0.6661, 0.0005], ["Si", 0.3415, 0.1594, 0.9958], ["Si", 0.4982, 0.5017, 0.9999], ["Si", 0.6655, 0.8335, 0.0012], ["Si", 0.5005, 0.9981, 0.0032], ["Si", 0.6684, 0.3352, 0.0004], ["Si", 0.8295, 0.6682, 0.0004], ["Si", 0.8313, 0.1677, 0.0014], ["C", 0.1653, 0.6667, 0.0144], ["C", 0.3326, 0.9979, 0.0146], ["C", 0.1699, 0.1649, 0.0104], ["C", 0.333, 0.5013, 0.014], ["C", 0.4979, 0.8294, 0.0144], ["C", 0.4992, 0.3334, 0.0118], ["C", 0.6644, 0.6662, 0.0142], ["C", 0.8312, 0.0012, 0.0142], ["C", 0.6665, 0.1693, 0.0147], ["C", 0.8338, 0.5027, 0.0138], ["C", 0.9977, 0.8375, 0.0118], ["C", 0.0016, 0.3357, 0.0129], ["Si", 0.1665, 0.6663, 0.055], ["Si", 0.3328, 0.0001, 0.0549], ["Si", 0.1675, 0.1655, 0.0531], ["Si", 0.3335, 0.5004, 0.0548], ["Si", 0.4993, 0.8318, 0.0551], ["Si", 0.4991, 0.3328, 0.0538], ["Si", 0.666, 0.6662, 0.0549], ["Si", 0.8333, 0.0001, 0.0547], ["Si", 0.6668, 0.1675, 0.0552], ["Si", 0.8334, 0.5006, 0.0547], ["Si", 0.9993, 0.8348, 0.0539], ["Si", 0.0006, 0.334, 0.0544], ["C", 0.1667, 0.5, 0.0682], ["C", 0.3333, 0.8333, 0.0682], ["C", 0.1667, 1.0, 0.0682], ["C", 0.3333, 0.3333, 0.0682], ["C", 0.5, 0.6667, 0.0682], ["C", 0.5, 0.1667, 0.0682], ["C", 0.6667, 0.5, 0.0682], ["C", 0.8333, 0.8333, 0.0682], ["C", 0.6667, 1.0, 0.0682], ["C", 0.8333, 0.3333, 0.0682], ["C", 0.0, 0.6667, 0.0682], ["C", 0.0, 0.1667, 0.0682], ["Si", 0.1667, 0.5, 0.1094], ["Si", 0.3333, 0.8333, 0.1094], ["Si", 0.1667, 1.0, 0.1094], ["Si", 0.3333, 0.3333, 0.1094], ["Si", 0.5, 0.6667, 0.1094], ["Si", 0.5, 0.1667, 0.1094], ["Si", 0.6667, 0.5, 0.1094], ["Si", 0.8333, 0.8333, 0.1094], ["Si", 0.6667, 1.0, 0.1094], ["Si", 0.8333, 0.3333, 0.1094], ["Si", 0.0, 0.6667, 0.1094], ["Si", 0.0, 0.1667, 0.1094], ["C", 0.1667, 0.6667, 0.1231], ["C", 0.3333, 0.0, 0.1231], ["C", 0.1667, 0.1667, 0.1231], ["C", 0.3333, 0.5, 0.1231], ["C", 0.5, 0.8333, 0.1231], ["C", 0.5, 0.3333, 0.1231], ["C", 0.6667, 0.6667, 0.1231], ["C", 0.8333, 0.0, 0.1231], ["C", 0.6667, 0.1667, 0.1231], ["C", 0.8333, 0.5, 0.1231], ["C", 0.0, 0.8333, 0.1231], ["C", 0.0, 0.3333, 0.1231], ["Si", 0.1667, 0.6667, 0.1641], ["Si", 0.3333, 0.0, 0.1641], ["Si", 0.1667, 0.1667, 0.1641], ["Si", 0.3333, 0.5, 0.1641], ["Si", 0.5, 0.8333, 0.1641], ["Si", 0.5, 0.3333, 0.1641], ["Si", 0.6667, 0.6667, 0.1641], ["Si", 0.8333, 0.0, 0.1641], ["Si", 0.6667, 0.1667, 0.1641], ["Si", 0.8333, 0.5, 0.1641], ["Si", 0.0, 0.8333, 0.1641], ["Si", 0.0, 0.3333, 0.1641], ["C", 1.0, 0.5, 0.1776], ["C", 0.1667, 0.8333, 0.1776], ["C", 0.0, 0.0, 0.1776], ["C", 0.1667, 0.3333, 0.1776], ["C", 0.3333, 0.6667, 0.1776], ["C", 0.3333, 0.1667, 0.1776], ["C", 0.5, 0.5, 0.1776], ["C", 0.6667, 0.8333, 0.1776], ["C", 0.5, 1.0, 0.1776], ["C", 0.6667, 0.3333, 0.1776], ["C", 0.8333, 0.6667, 0.1776], ["C", 0.8333, 0.1667, 0.1776], ["Si", 1.0, 0.5, 0.2187], ["Si", 0.1667, 0.8333, 0.2187], ["Si", 0.0, 0.0, 0.2187], ["Si", 0.1667, 0.3333, 0.2187], ["Si", 0.3333, 0.6667, 0.2187], ["Si", 0.3333, 0.1667, 0.2187], ["Si", 0.5, 0.5, 0.2187], ["Si", 0.6667, 0.8333, 0.2187], ["Si", 0.5, 1.0, 0.2187], ["Si", 0.6667, 0.3333, 0.2187], ["Si", 0.8333, 0.6667, 0.2187], ["Si", 0.8333, 0.1667, 0.2187], ["C", 0.1667, 0.6667, 0.2324], ["C", 0.3333, 0.0, 0.2324], ["C", 0.1667, 0.1667, 0.2324], ["C", 0.3333, 0.5, 0.2324], ["C", 0.5, 0.8333, 0.2324], ["C", 0.5, 0.3333, 0.2324], ["C", 0.6667, 0.6667, 0.2324], ["C", 0.8333, 0.0, 0.2324], ["C", 0.6667, 0.1667, 0.2324], ["C", 0.8333, 0.5, 0.2324], ["C", 0.0, 0.8333, 0.2324], ["C", 0.0, 0.3333, 0.2324], ["H", 0.1667, 0.6667, 0.2557], ["H", 0.3333, 0.0, 0.2557], ["H", 0.1667, 0.1667, 0.2557], ["H", 0.3333, 0.5, 0.2557], ["H", 0.5, 0.8333, 0.2557], ["H", 0.5, 0.3333, 0.2557], ["H", 0.6667, 0.6667, 0.2557], ["H", 0.8333, 0.0, 0.2557], ["H", 0.6667, 0.1667, 0.2557], ["H", 0.8333, 0.5, 0.2557], ["H", 0.0, 0.8333, 0.2557], ["H", 0.0, 0.3333, 0.2557], ["O", 0.4934, 0.5194, 0.9638], ["O", 0.7167, 0.561, 0.9152], ["O", 0.3059, 0.0231, 0.8575], ["La", 0.5762, 0.9762, 0.7709], ["Ta", 0.243, 0.864, 0.7187], ["Ta", 0.3508, 0.8083, 0.658], ["O", 0.2678, 0.1606, 0.7686], ["O", 0.2985, 0.2491, 0.8272], ["Ta", 0.93, 0.1081, 0.8214], ["Ta", 0.7877, 0.7615, 0.8308], ["Ta", 0.5901, 0.6765, 0.6592], ["O", 0.3744, 0.9547, 0.7473], ["O", 0.8352, 0.6656, 0.6301], ["O", 0.9082, 0.0277, 0.6842], ["O", 0.2199, 0.7378, 0.8464], ["O", 0.1871, 0.7143, 0.6858], ["O", 0.31, 0.6543, 0.9639], ["O", 0.3279, 0.6655, 0.6294], ["O", 0.9506, 0.9542, 0.7998], ["Ta", 0.5408, 0.5974, 0.7668], ["Ta", 0.8375, 0.0619, 0.9341], ["O", 0.5141, 0.3988, 0.7902], ["O", 0.8076, 0.6582, 0.9645], ["La", 0.9816, 0.6165, 0.7819], ["La", 0.4303, 0.1678, 0.6703], ["Ta", 0.021, 0.1754, 0.6555], ["O", 0.8515, 0.1828, 0.6322], ["O", 0.5185, 0.5216, 0.6302], ["O", 0.6515, 0.5419, 0.7419], ["O", 0.2679, 0.4953, 0.8573], ["O", 0.685, 0.3009, 0.6904], ["O", 0.4977, 0.6419, 0.9176], ["Ta", 0.5978, 0.2958, 0.8057], ["Ta", 0.8357, 0.3575, 0.6576], ["Ta", 0.4822, 0.0597, 0.9329], ["O", 0.1528, 0.3208, 0.6295], ["O", 0.1776, 0.2359, 0.6849], ["O", 0.4869, 0.0854, 0.8082], ["Ta", 0.321, 0.3919, 0.7083], ["O", 0.7937, 0.8736, 0.9156], ["La", 0.3777, 0.2539, 0.8751], ["O", 0.9665, 0.0204, 0.9618], ["O", 0.4856, 0.7634, 0.6751], ["O", 0.992, 0.0554, 0.7438], ["O", 0.4182, 0.8128, 0.8111], ["O", 0.8092, 0.3719, 0.9099], ["O", 0.2691, 0.3565, 0.9069], ["O", 0.1835, 0.8272, 0.6327], ["O", 0.6873, 0.7064, 0.7949], ["O", 0.9449, 0.2842, 0.6807], ["O", 0.8289, 0.9421, 0.8471], ["Ta", 0.0908, 0.9906, 0.77], ["O", 0.7287, 0.0615, 0.7295], ["O", 0.15, 0.6589, 0.739], ["O", 0.6198, 0.2491, 0.7601], ["O", 0.0024, 0.3296, 0.7342], ["O", 0.8309, 0.1705, 0.9661], ["O", 0.9995, 0.5241, 0.9641], ["O", 0.6695, 0.8251, 0.6296], ["Ta", 0.8252, 0.4899, 0.9384], ["O", 0.3286, 0.878, 0.9183], ["O", 0.6547, 0.0497, 0.9218], ["O", 0.1824, 0.974, 0.6975], ["O", 0.2213, 0.4951, 0.7027], ["O", 0.5021, 0.2041, 0.9081], ["Ta", 0.9121, 0.1357, 0.7189], ["O", 0.0639, 0.8385, 0.7461], ["O", 0.1679, 0.8205, 0.9662], ["O", 0.3231, 0.1666, 0.6299], ["Ta", 0.05, 0.5058, 0.713], ["O", 0.0, 0.4537, 0.8675], ["O", 0.1915, 0.355, 0.9645], ["O", 0.0033, 0.0169, 0.6312], ["O", 0.6874, 0.3451, 0.9648], ["O", 0.5861, 0.3215, 0.8458], ["Ta", 0.1778, 0.7068, 0.936], ["O", 0.0352, 0.2241, 0.8539], ["O", 0.7436, 0.7177, 0.682], ["O", 0.9331, 0.5252, 0.6813], ["O", 0.1704, 0.8979, 0.7991], ["O", 0.3827, 0.5383, 0.7999], ["O", 0.0064, 0.6586, 0.9174], ["O", 0.1877, 0.54, 0.9164], ["O", 0.4531, 0.2963, 0.7145], ["Ta", 0.6776, 0.701, 0.935], ["O", 0.5102, 0.9895, 0.9687], ["O", 0.4651, 0.5061, 0.6842], ["O", 0.6708, 0.626, 0.8563], ["O", 0.6743, 0.3221, 0.6321], ["La", 0.978, 0.8012, 0.6667], ["O", 0.9229, 0.701, 0.8297], ["O", 0.7946, 0.4178, 0.8065], ["Ta", 0.3224, 0.4919, 0.937], ["Ta", 0.655, 0.3705, 0.729], ["O", 0.3508, 0.4319, 0.7497], ["O", 0.6698, 0.8281, 0.9656], ["Ta", 0.2786, 0.6183, 0.8258], ["O", 0.3737, 0.1376, 0.9618], ["O", 0.9745, 0.4762, 0.6294], ["O", 0.7789, 0.1153, 0.8062], ["O", 0.4784, 0.9773, 0.6323], ["O", 0.9688, 0.2107, 0.9105], ["O", 0.0851, 0.2412, 0.7941], ["O", 0.1231, 0.5373, 0.802], ["La", 0.81, 0.5012, 0.8661], ["Ta", 0.3107, 0.9221, 0.8266], ["O", 0.5347, 0.7471, 0.751], ["Ta", 0.0974, 0.3735, 0.8825], ["Ta", 0.2871, 0.3221, 0.793], ["O", 0.4095, 0.9552, 0.6891], ["O", 0.8671, 0.4788, 0.7352]]}, "definitions": "The barrier for holes is the channel's valence edge less the insulator's, and that for electrons is the insulator's conduction edge less the channel's. By our own rule, the glass's valence edge passes over one filled level for every 20 anions, which in oxides usually puts it 0.2 to 0.7 eV under the highest, and with nitrogen can put it further. Its conduction edge passes over up to as many empty levels that are spread over fewer than ten atoms.", "run_times": ["r²SCAN and HSE06 on the channel's crystal (8 atoms): 8 s on 16 vCPUs (Intel Xeon).", "melt, quench and vibrations of the glass with PET-MAD, 6 runs (99 atoms): 1,501 to 2,446 s each on 4 vCPUs (AMD EPYC).", "r²SCAN relaxation of the glass in the DFT code, 6 runs (99 atoms): 170 to 598 s each on 16 vCPUs (AMD EPYC, Intel Xeon).", "levels of the glass in the DFT code, once with HSE06 and twice with dielectric-dependent PBE0, 6 runs (99 atoms): 294 to 474 s each on 16 vCPUs (AMD EPYC, Intel Xeon).", "melt and quench of the insulator on the channel with PET-MAD, 10 runs (279 atoms): 674 to 2,924 s each on 16 vCPUs (AMD EPYC, Intel Xeon).", "r²SCAN relaxation of the stack in the DFT code, 10 runs (375 atoms): 217 to 398 s each on 16 vCPUs (AMD EPYC, Intel Xeon)."]}